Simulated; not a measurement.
{"formula": "Pd14CuIn", "space_group": "Amm2", "property": "electric field gradients and quadrupole couplings", "method": {"name": "r²SCAN", "program": "our DFT code", "known_error": "In our tests on 74 crystals, none a known magnet or with a U, 83 quadrupole couplings lay typically 10% from the measured ones, but small ones can be far off, and in four salts with nearly degenerate d orbitals Fe's Mössbauer splittings were mostly 1.6 to 3 times too large."}, "notes": ["The gradients are for atoms at rest. Vzz is the tensor's principal value of largest size. A coupling is the size of eQVzz/h, for the isotope's tabulated quadrupole moment Q (Stone, IAEA, INDC(NDS)-0833, 2021). A site's number counts its element's sites in the structure's order.", "Spin–orbit coupling is left out, which can move the gradients at and beside In. In our tests it moved some heavy elements' by next to nothing, and Bi's in Bi₂Se₃ by over half.", "The gradients are those of the magnetic state, whose order, uneven filling of the orbitals or slight distortion can give a site a gradient or an asymmetry that the structure's symmetry forbids. Where it makes a site's atoms differ, the largest is given. An NQR line leaves out the hyperfine field of that order, which would split it."], "caution": "Some of these results are doubtful; see the notes after them.", "values": {"sites": {"Pd1": {"Vzz_1e21_V_per_m2": -0.82, "asymmetry": 0.39, "isotope": "105Pd", "quadrupole_coupling_size_MHz": 13.2, "highest_NQR_line_MHz": 3.84}, "Pd2": {"Vzz_1e21_V_per_m2": -1.07, "asymmetry": 0.91, "isotope": "105Pd", "quadrupole_coupling_size_MHz": 17.1, "highest_NQR_line_MHz": 4.59}, "Pd3": {"Vzz_1e21_V_per_m2": -1.28, "asymmetry": 0.2, "isotope": "105Pd", "quadrupole_coupling_size_MHz": 20.4, "highest_NQR_line_MHz": 6.06}, "Pd4": {"Vzz_1e21_V_per_m2": -1.55, "asymmetry": 0.2, "isotope": "105Pd", "quadrupole_coupling_size_MHz": 24.7, "highest_NQR_line_MHz": 7.34}, "Pd5": {"Vzz_1e21_V_per_m2": -0.98, "asymmetry": 0.83, "isotope": "105Pd", "quadrupole_coupling_size_MHz": 15.7, "highest_NQR_line_MHz": 4.26}, "Pd6": {"Vzz_1e21_V_per_m2": 2.39, "asymmetry": 0.15, "isotope": "105Pd", "quadrupole_coupling_size_MHz": 38.1, "highest_NQR_line_MHz": 11.4}, "Pd7": {"Vzz_1e21_V_per_m2": -0.92, "asymmetry": 0.27, "isotope": "105Pd", "quadrupole_coupling_size_MHz": 14.7, "highest_NQR_line_MHz": 4.36}, "Cu": {"Vzz_1e21_V_per_m2": 3.0, "asymmetry": 0.12, "Vzz_axis": "along b (towards a neighbouring In)", "isotope": "63Cu", "quadrupole_coupling_size_MHz": 16.0, "highest_NQR_line_MHz": 8.01}, "In": {"Vzz_1e21_V_per_m2": 3.6, "asymmetry": 0.58, "isotope": "115In", "quadrupole_coupling_size_MHz": 67.2, "highest_NQR_line_MHz": 10.9}}}, "structure": {"cell": {"a": 9.075, "b": 5.555, "c": 9.54}, "sites": [["Pd", "2a", 0, 0, 0], ["Pd", "2a", 0, 0, 0.5004], ["Pd", "4c", 0.2484, 0, 0.1676], ["Pd", "4c", 0.2526, 0, 0.669], ["Pd", "4d", 0, 0.249, 0.7505], ["Pd", "4e", 0.5, 0.25, 0.0874], ["Pd", "8f", 0.2534, 0.2474, 0.9173], ["Cu", "2b", 0.5, 0, 0.8362], ["In", "2b", 0.5, 0, 0.3362]], "relaxed_in": "r²SCAN", "starting_structure": "a calculated one from the Alexandria database"}, "ground_state": {"method": "r²SCAN", "program": "our DFT code", "energy_above_hull_meV_per_atom": 31, "magnetic_order": "ferromagnetic", "kind_of_order_is_decided_in_this_method": false}, "notes_on_the_results": {"notes": ["By Löwdin's projections, Cu's d orbitals hold 9.79 electrons, and dxy + dx²−y² − (dxz + dyz)/2 − dz² is +0.03, with z along the axis of Vzz. These counts move charge from anions to cations, so they compare only between sites with like neighbours, and to about 0.03 electron. A positive imbalance makes Vzz more positive, but uneven p orbitals, which aren't counted, often outweigh it.", "The gradient at Pd1, Pd2, Pd3, Pd4, Pd5, Pd6 and Pd7 is what is left of large parts that cancel. In our repeats of gradients over 0.3 × 10²¹ V/m² that passed our other checks, our DFT code's and VASP's sizes differed by over a quarter at 3 of 36 sites of Pd and 12 of 55 of Pt.", "At Pd1, Pd2, Pd3, Pd4, Pd5, Pd6, Pd7 and In, a coarser mesh of k-points may change the gradient by up to a quarter, or by 0.04 × 10²¹ V/m² where it is small.", "Where the asymmetry is near 1, Vzz's sign and axis say little.", "The remaining notes are on the crystal's structure and ground state.", "The magnetic order is undecided, since the lowest states are too close to rank with confidence. DFT often gives a metal weak moments that the real one lacks, so this one's may not be real."]}, "run_times": {"this_property": ["Our DFT code, r²SCAN single point with electric field gradients, 2 runs (16 atoms, spin-polarised): 2.2 min (360 k-points) and 4.6 min (864 k-points) on 16 vCPUs (Intel Xeon).", "Our DFT code, r²SCAN single point (16 atoms, 960 k-points, spin-polarised): 9.9 min on 16 vCPUs (Intel Xeon).", "Together these used 4.4 vCPU-hours."]}}